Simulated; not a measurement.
{"formula": "Mg2FePt9", "space_group": "P4/mmm", "property": "plasma frequency and Fermi velocity", "method": {"name": "r²SCAN", "program": "The DFT code and BoltzTraP2 26.3.1", "known_error": "In our tests on 28 metals, its plasma frequencies missed the measured ones by 13% in the median and were mostly too high, most of all in the magnets Fe and FeSn, at 1.7 and 2.6 times the measured."}, "notes": ["BoltzTraP2 interpolated the bands from 1026 irreducible k-points. The sums over the Fermi surface are at 300 K, without spin–orbit coupling. The plasma frequency is Drude's, unscreened. All electrons are taken to have one mean free path λ, which isn't calculated. Correlations that make electrons heavier are left out.", "These are the figures of the magnetic order that is given, and can change much with that order.", "The remaining notes are on the crystal's structure and ground state.", "r²SCAN puts the magnetic metals Cr, Fe and Co too low in energy beside many of their compounds, so one that has been made can seem unstable, most of all where that element is among its competing phases.", "r²SCAN can give a metal moments that are too large, or that the real one lacks, and can choose the wrong order."], "values": {"plasma_frequency_eV": 4.15, "rms_fermi_velocity_1e5_m_per_s": 3.46, "resistivity_times_mean_free_path_1e-16_ohm_m2": 11.1, "lowest_plasma_frequency_eV": 2.79, "highest_plasma_frequency_eV": 4.69, "resistivity_times_mean_free_path_along_best_axis_1e-16_ohm_m2": 8.89, "resistivity_times_mean_free_path_along_worst_axis_1e-16_ohm_m2": 22.5}, "structure": {"cell": {"a": 3.916, "c": 11.725}, "sites": [["Mg", "2g", 0, 0, 0.3327], ["Fe", "1a", 0, 0, 0], ["Pt", "1c", 0.5, 0.5, 0], ["Pt", "2e", 0, 0.5, 0.5], ["Pt", "2h", 0.5, 0.5, 0.3318], ["Pt", "4i", 0, 0.5, 0.162]], "relaxed_in": "r²SCAN", "starting_structure": "a calculated one from the Alexandria database"}, "ground_state": {"method": "r²SCAN", "program": "dft", "energy_above_hull_meV_per_atom": 1, "magnetic_order": "antiferromagnetic"}, "notes_on_the_results": {"notes": ["The plasma frequency is 4.69 eV in the ab plane and 2.79 along c, with a root mean square of 4.15. On their own k-mesh, these sums have 0.82 states per eV and atom at the Fermi level.", "The resistivity times λ is 8.89 × 10⁻¹⁶ Ω m² in the ab plane and 22.5 along c, with a harmonic mean of 11.1."]}, "run_times": {"this_property": ["r²SCAN single point with band energies, 18 runs (24 atoms, 324 k-points, spin-polarised): from 50 s (bands at 36 k-points) to 2.4 min (bands at 160 k-points) on 16 vCPUs (AMD EPYC), summing to 32 min.", "BoltzTraP2, band interpolation and Boltzmann transport, 5 runs (24 atoms, 36 bands): from 6 s (36 irreducible k-points) to 17 s (1,026 irreducible k-points) on 4 vCPUs (Intel Xeon), summing to 53 s.", "Together these used 8.6 vCPU-hours."]}}